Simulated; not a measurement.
{"formula": "Ba(H2PO2)2", "space_group": "Ccce", "property": "lattice thermal conductivity", "of": {"temperature_K": 300}, "method": {"name": "the phonons' Boltzmann equation by relaxation times, with three-phonon and isotope scattering, and wave-like tunnelling between branches, on forces from r²SCAN+rVV10", "program": "The DFT code and phono3py 4.13, with our own scripts for the force constants", "known_error": "In our tests near 300 K, some in PBEsol, crystals that were too anharmonic for this method or had imaginary modes came out at 0.3 to 4 times the measured value."}, "notes": ["Hydrogen's zero-point motion is large, and its effect on the force constants is left out.", "Wavevectors q are in the reciprocal axes of the conventional cell. After ≡ comes the shortest equivalent one.", "The remaining notes are on the crystal's structure and ground state.", "The gap in r²SCAN+rVV10 is typically 20 to 30% too narrow, by our tests."], "caution": "Some of these results are doubtful; see the notes after them.", "structure": {"origin_choice": 2, "cell": {"a": 6.259, "b": 15.062, "c": 6.125}, "sites": [["Ba", "4a", 0, 0.25, 0.25], ["H", "16i", 0.1208, 0.0436, 0.6195], ["P", "8f", 0, 0.6021, 0.25], ["O", "16i", 0.1497, 0.1543, 0.896]], "relaxed_in": "r²SCAN+rVV10", "starting_structure": "a measured one from the Crystallography Open Database"}, "values": {"conductivity_W_per_m_K": null}, "ground_state": {"method": "r²SCAN+rVV10", "program": "dft", "energy_above_hull_meV_per_atom": 53, "magnetic_order": "none"}, "notes_on_the_results": {"notes": ["The conductivity isn't settled, since the fitted force constants give imaginary phonons, among them one of 17i cm⁻¹ at the zone-boundary point q = (1, 0, 0) ≡ (0, 1, 0) (in the Brillouin zone of Ccce), moving the atoms mostly along c, with 46% of its kinetic energy on Ba, 27% on P and 25% on O, so the crystal may be unstable at 0 K in this method, though the error from the fit or the k-points can be as large in a soft mode.", "With the imaginary modes simply left out, phono3py gives 2.0 W/(m K) at 300 K, as a mean over directions, with principal values from 0.78 to 2.9. That is by relaxation times and tunnelling, and without four-phonon scattering. It may be far off, and counts as no value. In our test in DFT, five real crystals with modes of up to 110i cm⁻¹ came out at 0.3 to 1.9 times their measured conductivities.", "Its harmonic spectrum, by frozen waves, leaves it unsettled whether any mode is imaginary. The lowest came out at 14i cm⁻¹ at the zone-boundary point q = (1, 0, 0) ≡ (0, 1, 0)."]}, "run_times": {"this_property": ["Drawing of randomly displaced supercells: 2 s on 4 vCPUs (AMD EPYC).", "r²SCAN+rVV10 single point, 66 runs: from 5 s (88 atoms, 2 k-points) to 21 s (110 atoms, 2×2×2 k-mesh) on 16 vCPUs, summing to 10 min.", "r²SCAN+rVV10 single point, 2 runs (66 atoms, 2 k-points): 12 s each on 4 vCPUs (AMD EPYC).", "r²SCAN DFPT permittivity and Born charges with their ground state (22 atoms, 36 k-points, further k-points of its own for the field's response): 12 s on 16 vCPUs (AMD EPYC).", "phono3py, harmonic phonons, after a fit of force constants to given forces (22 atoms, 294 q-points): 74 s on 16 vCPUs (AMD EPYC).", "phono3py, phonon Boltzmann transport by relaxation times with three-phonon scattering, after a fit of force constants to given forces (22 atoms, 294 q-points): 3.9 min on 16 vCPUs (AMD EPYC).", "Together these used 4.2 vCPU-hours."]}}